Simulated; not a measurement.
{"formula": "LiInTe2", "space_group": "I-42d", "property": "the gap's shift by zero-point motion and by warming, and its slope", "method": {"name": "the gap with temperature, starting from the crystal as relaxed in r²SCAN+rVV10", "program": "VASP 6.6.1; our DFT code; the learned potential PET-OMAD; the learned potential PET-MAD", "settings": {"functional": "r2SCAN"}, "run_in": "r²SCAN", "in_general": "Second-order perturbation theory (Allen, Heine and Cardona, non-adiabatic) shifts the ground state's band edges by PBEsol's or r²SCAN's harmonic phonons, corrected for long polar waves. Thermal expansion comes from a learned potential, which relaxes the crystal itself, and its effect from the ground state's method. Anharmonicity, spin–orbit coupling and excitons are omitted. PBE's zero-point shifts mostly lie within 25% of measured ones (Miglio and others, 2020), and slopes are usually too gentle. A run that names no functional takes r²SCAN where the tool allows that for the crystal, and otherwise PBEsol. In our tests on 15 crystals, r²SCAN's zero-point shifts were 40% over measured ones at the median. PBEsol's shifts are ABINIT's or Quantum ESPRESSO 7.5's, with our own pseudopotentials. r²SCAN's are VASP's, from displaced supercells. Our scripts join the sums and work out α, the expansion, supercells' force constants and, outside ABINIT, the longest waves.", "caveats": ["Its expansion is a learned potential's. Such potentials' expansions are typically 10 to 20% off measurement, and they often err on which axis expands more."]}, "values": {"zero-point_shift_of_the_gap_with_r²SCAN's_phonons_in_meV": null, "shift_of_the_gap_at_300_K_from_the_static_crystal's_with_r²SCAN's_phonons_in_meV": null, "change_of_the_gap_with_temperature_near_300_K_with_r²SCAN's_phonons_in_meV/K": null, "change_of_the_gap_with_temperature_near_300_K_at_a_fixed_lattice_with_r²SCAN's_phonons_in_meV/K": -0.741, "zero-point_shift_of_the_gap_at_a_fixed_lattice_with_r²SCAN's_phonons_in_meV": -69, "shift_of_the_gap_at_300_K_at_a_fixed_lattice_with_r²SCAN's_phonons_in_meV": -251, "band_gap_at_300_K_with_r²SCAN's_phonons_in_eV": null, "Fröhlich_coupling_α_of_the_more_strongly_coupled_carrier_with_r²SCAN's_phonons": 0.8}, "structure": {"cell": {"a": 6.441, "c": 12.598}, "sites": [["Li", "4a", 0, 0, 0], ["In", "4b", 0, 0, 0.5], ["Te", "8d", 0.2422, 0.25, 0.125]], "relaxed_in": "r²SCAN+rVV10", "starting_structure": "a calculated one from the Materials Project"}, "notes_on_the_results": {"notes": ["The gap with temperature, by the non-adiabatic theory of Allen, Heine and Cardona in VASP, with r²SCAN's electrons and harmonic phonons in the ground state's own cell. Between the ground state's band edges this calculation has a gap of 1.95 eV.", "At a fixed lattice, zero-point motion moves the valence edge (at Γ) by +33 meV and the conduction edge (at Γ) by −36, and so the gap by −69. At 300 K these are +104, −147 and −251 meV.", "For comparison, the long-range field of polar phonons alone would bind a hole by 18 meV (α = 0.81, with ⟨√m⟩² = 0.51 electron masses), and an electron by 13 meV (α = 0.57, with ⟨√m⟩² = 0.25 electron masses). That is Fröhlich's αħω, with ε∞ = 6.4, ε₀ = 9.0 and a mean polar phonon of 22 meV. The Born charges and ε∞ are by perturbation theory in our DFT code, with r²SCAN.", "The phonons' mean energy is 19 meV. The atoms' root mean square displacements along one axis at 0 and 300 K are, in pm: Li 9.5 and 17.1; In 4.5 and 13.6; Te 4.5 and 13.5.", "The thermal expansion is by the quasi-harmonic approximation to first order, in the learned potential PET-OMAD, on a structure that the potential relaxed and DFT didn't. Put on the ground state's own cell, it changes the volume by +0.93% at 0 K and +1.83% at 300 K, by which temperature it has changed a by +0.96% and c by −0.10%. In r²SCAN+rVV10 that moves the gap by −24 and −48 meV, with a slope of −0.122 meV/K near 300 K. Such potentials' expansions are typically 10 to 20% off measurement, and they often err on which axis expands more. A check by a second learned potential gave no usable result.", "At a fixed lattice, the gap changes by −0.741 meV/K near 300 K. With the expansion's −24 and −48 meV, its shifts at 0 and 300 K would be −93 and −299 meV, with a slope of −0.863 meV/K, but those totals count as no value.", "The phonons were calculated in one supercell, of 64 atoms and with one wave vector for its electrons, and interpolated to a mesh of 16×16×16, with a correction for longer polar waves. Halving that mesh moves the shifts at 0 and 300 K by 9 and 5 meV, and the slope by 0.06 meV/K. The interpolation has the atoms' dipoles but not their quadrupoles, which overstates the piezoelectric coupling to sound, and can steepen the gap's fall by a few hundredths of a meV/K. Spin–orbit coupling is left out, which with Te can change an edge and its shift."]}, "run_times": {"this_calculation": ["Our DFT code, r²SCAN single point (8 atoms, 75 k-points): 7 s on 4 vCPUs (AMD EPYC).", "Our DFT code, r²SCAN DFPT permittivity and Born charges with their ground state (8 atoms, 75 k-points, further k-points of its own for the field's response): 1.9 min on 4 vCPUs (AMD EPYC 7R13).", "The learned potential PET-OMAD, relaxation, and quasi-harmonic phonons in supercells (8-atom unit cell): 65 s on 4 vCPUs (Intel Xeon).", "Our DFT code, r²SCAN+rVV10 single point, 4 runs (8 atoms, 147 k-points): 9 s each on 4 vCPUs (AMD EPYC), summing to 36 s.", "Our DFT code, r²SCAN+rVV10 single point with band energies, 7 runs (8 atoms, 32 k-points): from 5 s (bands at 11 k-points) to 16 s (bands at 31 k-points) on 4 vCPUs (AMD EPYC), summing to 80 s.", "The learned potential PET-MAD, relaxation, and quasi-harmonic phonons in supercells (8-atom unit cell): 1.9 min on 4 vCPUs (Intel Xeon)."]}}